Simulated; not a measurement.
{"formula": "Tl2SrV3F12", "space_group": "C2/m", "property": "plasma frequency and Fermi velocity", "method": {"name": "r²SCAN+U (U = 1 eV on V)", "program": "The DFT code and BoltzTraP2 26.3.1", "known_error": "In our tests on 28 metals, its plasma frequencies missed the measured ones by 13% in the median and were mostly too high, most of all in the magnets Fe and FeSn, at 1.7 and 2.6 times the measured."}, "notes": ["BoltzTraP2 interpolated the bands from 4746 irreducible k-points. The sums over the Fermi surface are at 300 K, without spin–orbit coupling. The plasma frequency is Drude's, unscreened. All electrons are taken to have one mean free path λ, which isn't calculated. Correlations that make electrons heavier are left out.", "These figures depend on the U, and this method can leave a real Mott insulator metallic.", "These are the figures of the magnetic order that is given, and can change much with that order.", "The remaining notes are on the crystal's structure and ground state.", "r²SCAN+U can choose the wrong magnetic order, or give one to a crystal that really has none.", "With a U, an order of the d orbitals can distort a crystal far more than it really does."], "caution": "Some of these results are doubtful; see the notes after them.", "values": {"plasma_frequency_eV": 0.75, "rms_fermi_velocity_1e5_m_per_s": 1.45, "resistivity_times_mean_free_path_1e-16_ohm_m2": 152, "lowest_plasma_frequency_eV": 0.03, "highest_plasma_frequency_eV": 1.3, "resistivity_times_mean_free_path_along_best_axis_1e-16_ohm_m2": 51.5, "resistivity_times_mean_free_path_along_worst_axis_1e-16_ohm_m2": null, "spin_polarisation_of_current_percent": 100}, "structure": {"cell": {"a": 12.798, "b": 7.488, "c": 6.967, "beta": 122.92}, "sites": [["Tl", "4i", 0.3573, 0, 0.5829], ["Sr", "2a", 0, 0, 0], ["V", "2c", 0, 0, 0.5], ["V", "4e", 0.25, 0.25, 0], ["F", "4i", 0.1341, 0, 0.4615], ["F", "4i", 0.3071, 0, 0.0532], ["F", "8j", 0.0736, 0.1787, 0.7453], ["F", "8j", 0.1816, 0.2114, 0.1934]], "relaxed_in": "r²SCAN+U (U = 1 eV on V)", "starting_structure": "a calculated one from the Alexandria database"}, "ground_state": {"method": "r²SCAN+U", "program": "dft", "energy_above_hull_meV_per_atom": 11, "magnetic_order": "ferrimagnetic", "kind_of_order_is_decided_in_this_method": false}, "notes_on_the_results": {"notes": ["The plasma frequency is 1.30 eV along b, 0.07 along c and 0.03 normal to the bc plane, with a root mean square of 0.75.", "The resistivity times λ is 51.5 × 10⁻¹⁶ Ω m² along b, 4500 at 7° from the normal to the ab plane and 10000 at 7° from a, with a harmonic mean of 152. A product of over 999 isn't given as a value, since it is only rough, and the k-mesh's noise can make it far too low.", "The mean plasma frequency is 0.75 eV for the majority spin and 0.02 eV for the minority spin, which add in squares. In these sums the two spins have 0.12 and 0.04 states per eV and atom, with root-mean-square velocities of 1.69 and 0.077 × 10⁵ m/s. With one relaxation time, the current's spin polarisation is 100%, in favour of the majority spin.", "A plasma frequency under 0.2 eV may be mostly the k-mesh's noise.", "Its free electrons move almost only along one direction. Such a metal often opens a gap by a Peierls distortion, which needs a larger cell or less symmetry than the relaxation allows.", "The remaining notes are on the crystal's structure and ground state.", "The crystal's relaxation moved far from the starting structure.", "The crystal's relaxation began in space group R-3m with 18 atoms in the primitive cell, and didn't keep that symmetry.", "The magnetic order is undecided, since the lowest states are too close to rank with confidence.", "Against the structure on which the magnetic orders were first compared, the lowest one's relaxation strains the crystal by up to 4.6% and shifts atoms by up to 0.62 Å.", "The ground state's Fermi level lies about 0.3 eV above a gap of about 0.5 eV, with 1 electron between them for every 18 atoms, and about 0.3 eV below a gap of about 1.0 eV, with 2 holes between them for every 18 atoms.", "The crystal comes out as a metal with its U, which suits insulators: a U favours moments, and an order of charges or orbitals that would open a gap can be missed."]}, "run_times": {"this_property": ["r²SCAN+U single point with band energies, 11 runs (18 atoms, 400 k-points, spin-polarised): from 47 s (bands at 88 k-points) to 12 min (bands at 1,582 k-points) on 16 vCPUs (Intel Xeon), summing to 36 min.", "BoltzTraP2, band interpolation and Boltzmann transport, 4 runs (18 atoms, 3 bands): from 2 s (88 irreducible k-points) to 12 s (1,630 irreducible k-points) on 4 vCPUs (AMD EPYC), summing to 20 s.", "BoltzTraP2, band interpolation and Boltzmann transport (18 atoms, 3 bands, 4,746 irreducible k-points): 51 s on 32 vCPUs (Intel Xeon).", "Together these used 10 vCPU-hours."]}}